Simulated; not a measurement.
{"formula": "Zr5Fe2", "space_group": "C2/c", "property": "electric field gradients and quadrupole couplings", "method": {"name": "r²SCAN", "program": "dft", "known_error": "In our tests on 74 crystals, none a known magnet or with a U, 83 quadrupole couplings lay typically 10% from the measured ones, but small ones can be far off, and in four salts with nearly degenerate d orbitals Fe's Mössbauer splittings were mostly 1.6 to 3 times too large."}, "notes": ["The gradients are for atoms at rest. Vzz is the tensor's principal value of largest size. A coupling is the size of eQVzz/h, for the isotope's tabulated quadrupole moment Q (Stone, IAEA, INDC(NDS)-0833, 2021). A site's number counts its element's sites in the structure's order.", "The gradients are those of the magnetic state, whose order, uneven filling of the orbitals or slight distortion can give a site a gradient or an asymmetry that the structure's symmetry forbids. Where it makes a site's atoms differ, the largest is given. An NQR line leaves out the hyperfine field of that order, which would split it.", "The remaining notes are on the crystal's structure and ground state.", "r²SCAN puts the magnetic metals Cr, Fe and Co too low in energy beside many of their compounds, so one that has been made can seem unstable, most of all where that element is among its competing phases."], "caution": "Some of these results are doubtful; see the notes after them.", "values": {"sites": {"Zr1": {"Vzz_1e21_V_per_m2": 1.36, "asymmetry": 0.65, "Vzz_axis": "at 69° to its shortest bond (to Fe)", "isotope": "91Zr", "quadrupole_coupling_size_MHz": 5.81, "highest_NQR_line_MHz": 1.63}, "Zr2": {"Vzz_1e21_V_per_m2": -3.82, "asymmetry": 0.95, "Vzz_axis": "at 43° to its shortest bond (to Fe)", "isotope": "91Zr", "quadrupole_coupling_size_MHz": 16.2, "highest_NQR_line_MHz": 4.33}, "Zr3": {"Vzz_1e21_V_per_m2": -9.84, "asymmetry": 0.17, "Vzz_axis": "towards a neighbouring Fe", "isotope": "91Zr", "quadrupole_coupling_size_MHz": 41.9, "highest_NQR_line_MHz": 12.5}, "Fe": {"Vzz_1e21_V_per_m2": 5.57, "asymmetry": 0.79}}}, "structure": {"cell": {"a": 14.936, "b": 5.905, "c": 6.321, "beta": 95.29}, "sites": [["Zr", "4e", 0, 0.0713, 0.25], ["Zr", "8f", 0.0931, 0.3854, 0.9162], ["Zr", "8f", 0.2193, 0.0674, 0.316], ["Fe", "8f", 0.1117, 0.2099, 0.5691]], "relaxed_in": "r²SCAN", "starting_structure": "a calculated one from the Alexandria database"}, "ground_state": {"method": "r²SCAN", "program": "dft", "energy_above_hull_meV_per_atom": 136, "magnetic_order": "antiferromagnetic"}, "notes_on_the_results": {"notes": ["At Fe, a coarser mesh of k-points may change the gradient by up to a quarter, or by 0.04 × 10²¹ V/m² where it is small.", "Where the asymmetry is near 1, Vzz's sign and axis say little.", "The remaining notes are on the crystal's structure and ground state.", "DFT often gives a metal weak moments that the real one lacks, so this one's may not be real."]}, "run_times": {"this_property": ["r²SCAN single point with electric field gradients, 2 runs (14 atoms, spin-polarised): 3.1 min (360 k-points) and 5.3 min (750 k-points) on 16 vCPUs (AMD EPYC)."]}}